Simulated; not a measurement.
{"formula": "TbRhGe", "space_group": "Pnma", "property": "electric field gradients and quadrupole couplings", "method": {"name": "r²SCAN", "program": "our DFT code", "known_error": "In our tests on 74 crystals, 83 quadrupole couplings of various elements lay typically 10% from the measured ones, and within 25% four times in five, though small ones can be far off."}, "notes": ["The gradients are for atoms at rest. Vzz is the tensor's principal value of largest size. A coupling is the size of eQVzz/h, for the isotope's tabulated quadrupole moment Q (Stone, IAEA, INDC(NDS)-0833, 2021).", "In our tests on five metals of lanthanides with 4f in the core, each relaxed in both codes, our DFT code's and VASP's gradients at atoms other than the lanthanide and Pt differed by up to a quarter, and small ones and their asymmetries by more.", "Any hyperfine field from the 4f moments of Tb is left out.", "The remaining notes are on the crystal's structure and ground state.", "Tb is calculated as trivalent, with its 4f electrons held in the core, so their moment and levels are left out. Its PAW file is pslibrary's, regenerated with an added f projector that was set by agreement with VASP."], "caution": "Some of these results are doubtful; see the notes after them.", "values": {"sites": {"Tb": {"Vzz_1e21_V_per_m2": null}, "Rh": {"Vzz_1e21_V_per_m2": 5.05, "asymmetry": 0.42}, "Ge": {"Vzz_1e21_V_per_m2": 3.66, "asymmetry": 0.33, "Vzz_axis": "at 67° to its shortest bond (to Rh)", "isotope": "73Ge", "quadrupole_coupling_size_MHz": 17.3, "highest_NQR_line_MHz": 2.86}}}, "structure": {"cell": {"a": 6.953, "b": 4.312, "c": 7.506}, "sites": [["Tb", "4c", 0.0003, 0.25, 0.1957], ["Rh", "4c", 0.3455, 0.25, 0.9309], ["Ge", "4c", 0.2091, 0.25, 0.6032]], "relaxed_in": "r²SCAN", "starting_structure": "a calculated one from the Materials Project"}, "ground_state": {"method": "r²SCAN", "program": "our DFT code", "energy_above_hull_meV_per_atom": 0, "magnetic_order_without_4f_moments": "none"}, "notes_on_the_results": {"notes": ["In 10²¹ V/m², Vzz comes out as +6.75 (asymmetry 0.61) at Tb. That isn't given as a value, since the 4f electrons are frozen as a round shell, which leaves out their own gradient.", "By Löwdin's projections, Ge's p orbital along the axis of Vzz holds 0.99 electrons, and the two across it 1.03 each on average. These counts move charge from anions to cations, so they compare only between sites with like neighbours, and to about 0.03 electron. In our tests an imbalance of under 0.2 electron followed the gradient poorly.", "At Rh, a coarser mesh of k-points may change the gradient by up to a quarter, or by 0.04 × 10²¹ V/m² where it is small."]}, "run_times": {"this_property": ["Our DFT code, r²SCAN single point with electric field gradients, 2 runs (12 atoms): 10 s (400 k-points) and 20 s (840 k-points) on 16 vCPUs (AMD EPYC).", "Our DFT code, r²SCAN single point (12 atoms, 400 k-points): 20 s on 16 vCPUs (AMD EPYC).", "Together these used 13 vCPU-minutes."]}}